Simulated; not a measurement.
{"formula": "CaCoP4O12", "space_group": "C2/c", "property": "phonon spectrum", "method": {"name": "harmonic phonons by finite displacements in r²SCAN+U", "program": "The DFT code for the forces and phonopy 4.13 for the interpolation, with our own scripts for the force constants and sums", "known_error": "In our tests of r²SCAN on magnetic insulators, mostly with a U, the highest optical frequency at Γ, without any longitudinal shift, was typically 1% from the measured one and at worst 35% (17 crystals), and the entropy, which lacks the spins' part, up to 22% too low (4)."}, "notes": ["The force constants are from frozen waves at 6 distinct wavevectors, on a superlattice that is at least 15 Å across.", "The LO–TO splitting is from Born charges and ε∞ found by perturbation theory with PBEsol+U, on the crystal as relaxed in PBEsol+U, with a U of 3.32 eV on Co, so the longitudinal modes and the highest frequency are less sure than the rest.", "The optical frequencies at Γ are without the shift of the longitudinal modes.", "The sums over the modes are given whether or not the crystal survives to each temperature, and leave out anharmonicity, thermal expansion and the spins' part.", "An instability between the calculated wavevectors could be missed, as could a weak one to a uniform strain.", "The Debye temperature is that of a Debye spectrum with the same mean frequency, and can lie far from the usual one, which rests on the sound waves.", "The dispersion's lines are in the reciprocal axes of the conventional cell, and run from Γ up to the wave that doubles the primitive cell. A point with * is interpolated, which is least sure for the lowest branches, and can make a real mode imaginary. At ζ = 0 the longitudinal modes have their shift for that direction. Only the lowest and the highest modes are listed, and … stands for the rest.", "Wavevectors q are in the reciprocal axes of the conventional cell.", "The remaining notes are on the crystal's structure and ground state.", "In our tests on oxides, the gap in r²SCAN with a U missed measured ones by 0.5 eV on average, and was about as often too wide as too narrow.", "r²SCAN+U can choose the wrong magnetic order, or give one to a crystal that really has none."], "structure": {"cell": {"a": 12.231, "b": 8.715, "c": 9.918, "beta": 118.65}, "sites": [["Ca", "4e", 0, 0.5499, 0.25], ["Co", "4c", 0.25, 0.25, 0], ["P", "8f", 0.0029, 0.2206, 0.471], ["P", "8f", 0.1916, 0.0025, 0.6965], ["O", "8f", 0.0392, 0.3607, 0.4199], ["O", "8f", 0.0558, 0.2376, 0.9264], ["O", "8f", 0.0868, 0.1191, 0.1761], ["O", "8f", 0.1228, 0.1128, 0.5512], ["O", "8f", 0.2111, 0.4193, 0.8274], ["O", "8f", 0.233, 0.0855, 0.8424]], "relaxed_in": "r²SCAN+U (U = 2.3 eV on Co)", "starting_structure": "a calculated one from the Materials Project"}, "values": {"has_imaginary_modes": false, "highest_frequency_cm-1": 1358, "optical_frequencies_at_gamma_cm-1": [67, 70, 80, 81, 96, 98, 109, 117, 121, 134, 135, 135, 151, 161, 162, 165, 165, 174, 176, 187, 201, 208, 210, 214, 214, 217, 220, 231, 248, 250, 252, 253, 269, 281, 286, 287, 294, 311, 314, 316, 325, 328, 329, 336, 338, 370, 373, 373, 379, 393, 399, 400, 407, 421, 433, 446, 447, 457, 460, 495, 504, 506, 521, 530, 531, 536, 549, 560, 561, 580, 584, 607, 612, 661, 676, 703, 707, 736, 755, 788, 809, 897, 897, 977, 990, 1027, 1032, 1041, 1044, 1060, 1066, 1091, 1101, 1104, 1115, 1131, 1151, 1258, 1264, 1269, 1274, 1274, 1298, 1301, 1325], "highest_longitudinal_frequency_at_gamma_cm-1": 1344, "frequencies_at_zone_boundary_cm-1": {"q = (1/2, 1/2, 1/2)": [50, 61, 72, 78, 83, 83, 85, 92, 94, 99, 108, 111, 130, 139, 140, 145, 151, 160, 170, 174, 178, 182, 184, 201, 204, 210, 213, 221, 222, 226, 229, 235, 240, 255, 260, 262, 281, 286, 291, 301, 306, 311, 325, 329, 332, 333, 335, 346, 368, 375, 376, 381, 388, 396, 400, 401, 424, 425, 448, 449, 457, 460, 505, 508, 512, 518, 527, 533, 540, 554, 563, 563, 583, 584, 610, 611, 668, 669, 704, 709, 746, 750, 796, 800, 897, 897, 980, 994, 1033, 1037, 1056, 1061, 1067, 1076, 1087, 1099, 1108, 1120, 1138, 1144, 1261, 1266, 1273, 1283, 1283, 1301, 1302, 1348], "q = (1, 0, 0)": [51, 53, 77, 84, 84, 86, 87, 93, 100, 102, 110, 120, 127, 130, 145, 147, 153, 166, 168, 175, 176, 180, 182, 191, 200, 201, 210, 217, 230, 232, 236, 246, 250, 253, 253, 269, 280, 284, 291, 299, 301, 308, 323, 328, 330, 333, 336, 350, 366, 374, 378, 386, 390, 392, 398, 408, 425, 429, 450, 450, 450, 454, 495, 503, 511, 523, 524, 541, 544, 545, 559, 564, 580, 586, 607, 612, 670, 675, 708, 709, 733, 763, 788, 803, 897, 897, 974, 988, 1037, 1053, 1054, 1061, 1066, 1093, 1096, 1101, 1111, 1119, 1126, 1149, 1253, 1260, 1272, 1273, 1278, 1292, 1306, 1358], "q = (1, 0, 1/2)": [58, 58, 65, 65, 83, 83, 98, 98, 112, 112, 117, 117, 141, 141, 143, 143, 145, 145, 156, 156, 180, 180, 193, 193, 213, 213, 217, 217, 230, 230, 235, 235, 250, 250, 258, 258, 282, 282, 298, 298, 302, 302, 326, 326, 331, 331, 342, 342, 372, 372, 379, 379, 392, 392, 403, 403, 427, 427, 450, 450, 454, 454, 509, 509, 523, 523, 528, 528, 535, 535, 562, 562, 584, 584, 608, 608, 670, 670, 710, 710, 746, 746, 798, 798, 897, 897, 984, 984, 1041, 1041, 1063, 1063, 1075, 1075, 1092, 1092, 1113, 1113, 1139, 1139, 1258, 1258, 1269, 1269, 1294, 1294, 1332, 1332], "q = (1/2, 1/2, 0)": [60, 63, 70, 78, 80, 80, 85, 90, 96, 101, 114, 122, 125, 135, 142, 144, 145, 156, 156, 174, 180, 180, 193, 195, 204, 206, 212, 222, 224, 230, 232, 238, 245, 248, 261, 268, 273, 288, 292, 303, 306, 308, 316, 329, 330, 334, 336, 353, 371, 372, 377, 386, 391, 399, 399, 407, 422, 427, 448, 450, 452, 464, 499, 504, 514, 520, 524, 526, 547, 560, 564, 565, 583, 585, 609, 612, 663, 674, 705, 707, 735, 758, 797, 802, 897, 897, 977, 986, 1033, 1043, 1057, 1063, 1064, 1085, 1088, 1099, 1114, 1128, 1129, 1146, 1262, 1262, 1265, 1275, 1292, 1299, 1306, 1343], "q = (0, 0, 1/2)": [62, 62, 63, 63, 68, 68, 85, 85, 102, 102, 109, 109, 129, 129, 144, 144, 148, 148, 159, 159, 187, 187, 195, 195, 204, 204, 224, 224, 235, 235, 241, 241, 248, 248, 258, 258, 287, 287, 294, 294, 303, 303, 325, 325, 331, 331, 338, 338, 364, 364, 384, 384, 394, 394, 403, 403, 428, 428, 446, 446, 459, 459, 506, 506, 516, 516, 534, 534, 548, 548, 561, 561, 581, 581, 611, 611, 670, 670, 705, 705, 754, 754, 799, 799, 897, 897, 994, 994, 1034, 1034, 1045, 1045, 1064, 1064, 1102, 1102, 1110, 1110, 1144, 1144, 1263, 1263, 1272, 1272, 1297, 1297, 1327, 1327]}, "dispersion_cm-1": {"(ζ, 0, 0)": {"ζ = 0": [0, 0, 0, 67, 71, 81, 81, 96, 98, 109, 117, 121, 135, 135, 135, 152, 161, "…", 1274, 1279, 1298, 1301, 1325], "ζ = 1/2*": [26, 41, 59, 65, 77, 83, 88, 96, 97, 99, 106, 126, 132, 142, 143, "…", 1279, 1279, 1289, 1302, 1345], "ζ = 1": [51, 53, 77, 84, 84, 86, 87, 93, 100, 102, 110, 120, 127, 130, 145, "…", 1273, 1278, 1292, 1306, 1358]}, "(0, ζ, 0)": {"ζ = 0": [0, 0, 0, 67, 71, 80, 81, 96, 98, 110, 117, 122, 134, 135, 135, 151, 161, "…", 1274, 1277, 1298, 1325, 1344], "ζ = 1/2*": [57, 66, 70, 75, 78, 79, 89, 95, 102, 105, 118, 118, 132, 136, 139, "…", 1276, 1280, 1300, 1311, 1349], "ζ = 1": [51, 53, 77, 84, 84, 86, 87, 93, 100, 102, 110, 120, 127, 130, 145, "…", 1273, 1278, 1292, 1306, 1358]}, "(0, 0, ζ)": {"ζ = 0": [0, 0, 0, 67, 71, 81, 82, 96, 98, 109, 117, 121, 135, 135, 135, 152, 161, "…", 1274, 1298, 1301, 1325, 1326], "ζ = 1/4*": [30, 39, 42, 68, 69, 82, 89, 91, 92, 98, 117, 124, 126, 133, 145, "…", 1274, 1297, 1299, 1326, 1326], "ζ = 1/2": [62, 62, 63, 63, 68, 68, 85, 85, 102, 102, 109, 109, 129, 129, 144, 144, 148, 148, 159, 159, 187, 187, 195, 195, 204, 204, 224, 224, 235, 235, "…", 1144, 1144, 1263, 1263, 1272, 1272, 1297, 1297, 1327, 1327]}}, "density_of_states": {"bin_width_cm-1": 100, "percent_of_modes": [8, 14, 14, 14, 7, 11, 4, 5, 3, 2, 7, 4, 6, 2]}, "mean_frequency_cm-1": 518, "mean_frequency_by_element_cm-1": {"Ca": 231, "Co": 200, "P": 641, "O": 527}, "debye_temperature_of_the_mean_frequency_K": 993, "widest_gap_cm-1": 102, "branch_groups": [{"branches": 48, "range_cm-1": [0, 353], "kinetic_energy_percent": {"O": 63, "P": 13, "Co": 12, "Ca": 12}}, {"branches": 8, "range_cm-1": [363, 408], "kinetic_energy_percent": {"O": 78, "P": 17}}, {"branches": 2, "range_cm-1": [421, 433], "kinetic_energy_percent": {"O": 94}}, {"branches": 4, "range_cm-1": [446, 464], "kinetic_energy_percent": {"O": 57, "P": 41}}, {"branches": 10, "range_cm-1": [495, 565], "kinetic_energy_percent": {"O": 75, "P": 23}}, {"branches": 2, "range_cm-1": [579, 586], "kinetic_energy_percent": {"O": 70, "P": 29}}, {"branches": 2, "range_cm-1": [607, 613], "kinetic_energy_percent": {"O": 81, "P": 18}}, {"branches": 2, "range_cm-1": [661, 677], "kinetic_energy_percent": {"O": 54, "P": 45}}, {"branches": 2, "range_cm-1": [703, 713], "kinetic_energy_percent": {"P": 61, "O": 38}}, {"branches": 2, "range_cm-1": [733, 763], "kinetic_energy_percent": {"O": 53, "P": 46}}, {"branches": 2, "range_cm-1": [788, 809], "kinetic_energy_percent": {"P": 70, "O": 30}}, {"branches": 2, "range_cm-1": [896, 898], "kinetic_energy_percent": {"O": 87, "P": 13}}, {"branches": 2, "range_cm-1": [974, 1002], "kinetic_energy_percent": {"O": 77, "P": 23}}, {"branches": 12, "range_cm-1": [1027, 1151], "kinetic_energy_percent": {"O": 77, "P": 23}}, {"branches": 8, "range_cm-1": [1253, 1358], "kinetic_energy_percent": {"O": 59, "P": 41}}], "zero_point_energy_meV_per_atom": 96.3, "vibrational_free_energy_meV_per_atom": {"50 K": 96, "100 K": 95, "200 K": 87, "298 K": 73, "600 K": 1, "1000 K": -146}, "vibrational_entropy_J_per_K_mol_atoms": {"50 K": 1.2, "100 K": 4.2, "200 K": 10.6, "298 K": 16.3, "600 K": 29.3, "1000 K": 40.8}, "isochoric_heat_capacity_J_per_K_mol_atoms": {"50 K": 2.5, "100 K": 6.5, "200 K": 12.3, "298 K": 15.8, "600 K": 21.2, "1000 K": 23.4}, "isochoric_specific_heat_at_298_K_J_per_g_K": 0.687, "mean_on_site_force_constant_N_per_m": {"Ca": 150, "Co": 167, "P": 1036, "O": 391}, "rms_displacement_along_one_axis_at_298_K_Å": {"Ca": 0.096, "Co": 0.088, "P": 0.089, "O": 0.119}, "rms_displacement_along_one_axis_at_0_K_Å": {"Ca": 0.048, "Co": 0.042, "P": 0.042, "O": 0.062}, "rms_displacement_by_axis_at_298_K_Å": {"Ca": {"a": 0.089, "b": 0.083, "c": 0.118}, "Co": {"a": 0.086, "b": 0.086, "c": 0.096}, "P": {"a": 0.085, "b": 0.083, "c": 0.103}, "O": {"a": 0.114, "b": 0.119, "c": 0.124}}}, "ground_state": {"method": "r²SCAN+U", "program": "dft", "energy_above_hull_meV_per_atom": 0, "magnetic_order": "antiferromagnetic"}, "notes_on_the_results": {"notes": ["The zone's boundary is listed only where a wave doubles the cell. The softest mode there has 48% of its kinetic energy on O, 21% on P, 20% on Co and 10% on Ca. O moves furthest.", "The forces are those of its calculated antiferromagnetic order at 0 K."]}, "run_times": {"this_property": ["r²SCAN+U single point, 253 runs (spin-polarised): from 27 s (36 atoms, 32 k-points) to 2.8 min (72 atoms, 16 k-points) on 16 vCPUs (AMD EPYC), summing to 4.8 h.", "PBEsol+U single point, 3 runs (36 atoms, spin-polarised): from 12 s (18 k-points) to 36 s (84 k-points) on 16 vCPUs (AMD EPYC), summing to 63 s.", "PBEsol+U search for the lowest filling of the orbitals (36 atoms, 9 k-points, spin-polarised, light settings): 91 s on 4 vCPUs (AMD EPYC).", "PBEsol+U relaxation (36 atoms, 18 k-points, spin-polarised, 7 steps): 24 s on 16 vCPUs (AMD EPYC).", "PBEsol+U single point with band energies, 2 runs (36 atoms, 84 k-points, spin-polarised): 60 s (bands at 75 k-points) and 83 s (bands at 112 k-points) on 16 vCPUs (AMD EPYC).", "PBEsol+U DFPT permittivity and Born charges with their ground state (36 atoms, 18 k-points, further k-points of its own for the field's response, spin-polarised): 3.7 min on 16 vCPUs (AMD EPYC).", "phonopy, phonon spectrum and thermal properties from given force constants (36 atoms): 53 s on 4 vCPUs (Intel Xeon).", "phonopy, phonon density of states from given force constants (36 atoms): 19 s on 4 vCPUs (Intel Xeon).", "phonopy, phonon dispersion from given force constants (36 atoms): 2 s on 4 vCPUs (Intel Xeon).", "Together these used 80 vCPU-hours."]}}